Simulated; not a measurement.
{"formula": "Zr6O", "space_group": "Pnma", "property": "relaxed structure and formation energy", "method": {"name": "r²SCAN", "program": "dft", "known_error": "On alloys and other crystals with few anions or none in our tests, it missed measured formation enthalpies by 0.05 eV per atom and volumes by 1.5% on average. Its competing phases and elements may have used any of our builds. Put on one zero, their energies agreed within 0.13 meV per atom in nine of ten, but about one magnetic run in fifty ended in another state."}, "notes": ["A learned potential took the relaxation's first steps, and DFT finished it. No distortion of lower symmetry was looked for, except any that an order of spins or orbitals brings, so the crystal may be unstable against one.", "The hull is built from a list of measured and predicted phases of these elements, in the same method. Most of those were relaxed by a learned potential and then loosely by DFT, which in a few left the potential's cell as it was.", "In our tests the cohesive energies of 22 transition metals missed by 0.4 eV per atom on average, and a compound carries its elements' errors in proportion.", "The states at the Fermi level are averaged over about 0.1 eV.", "A label such as Zr1 counts that element's sites, in the structure's order.", "The formation energy is relative to ω-Zr (lower in r²SCAN than its usual form) and O₂ molecules."], "structure": {"cell": {"a": 10.424, "b": 9.696, "c": 5.68}, "sites": [["Zr", "4c", 0.0031, 0.25, 0.2388], ["Zr", "4c", 0.2576, 0.25, 0.9196], ["Zr", "8d", 0.0052, 0.0846, 0.7443], ["Zr", "8d", 0.2485, 0.5844, 0.93], ["O", "4c", 0.3745, 0.25, 0.5889]], "relaxed_in": "r²SCAN", "before_relaxation": {"source": "a calculated one from the Alexandria database", "space_group": "Pnma", "cell": {"a": 10.466, "b": 9.73, "c": 5.673}, "sites": [["Zr", "4c", 0.0038, 0.25, 0.2432], ["Zr", "4c", 0.2561, 0.25, 0.9184], ["Zr", "8d", 0.0048, 0.0841, 0.7445], ["Zr", "8d", 0.2494, 0.5839, 0.9253], ["O", "4c", 0.3742, 0.25, 0.5855]]}}, "values": {"formation_energy_eV_per_atom": -0.827, "energy_above_hull_meV_per_atom": 47, "cohesive_energy_eV_per_atom": 6.11, "band_gap_eV": 0.0, "states_at_fermi_level_per_eV_per_atom": 0.79, "unenhanced_sommerfeld_coefficient_mJ_per_K2_per_mol_of_atoms": 1.87, "density_g_per_cm3": 6.52, "volume_Å3_per_atom": 20.5, "magnetic_order": "none", "dimensions_of_bonding": 3, "is_polar": false, "nearest_neighbours_Å": {"Zr–O": 2.24}, "neighbours": {"Zr1": "1 O at 2.29 Å and 12 Zr at 3.21 to 3.29 Å", "Zr2": "1 O at 2.24 Å and 12 Zr at 3.18 to 3.31 Å", "Zr3": "1 O at 2.31 Å and 12 Zr at 3.13 to 3.34 Å", "Zr4": "1 O at 2.24 Å and 12 Zr at 3.13 to 3.31 Å", "O": "6 Zr (3 at 2.24, 1 at 2.29 and 2 at 2.31 Å) [OZr₆ octahedron]"}, "lowest_mixture_of_other_formulas": [{"formula": "Zr4O", "space_group": "R-3", "share_of_atoms": 0.714, "formation_energy_eV_per_atom": -1.219, "structure_is_from": "the Materials Project"}, {"formula": "Zr", "share_of_atoms": 0.286}], "energy_above_that_mixture_meV_per_atom": 43}, "notes_on_the_results": {"notes": ["The crystal lies 47 meV per atom above another structure of this formula, one built by analogy with a form of Ti₆O, in space group P-31c. That structure has a formation energy of −0.875 eV per atom and 20.5 Å³ per atom, and is listed with 14 atoms in its primitive cell. On its own mesh of k-points, that structure's gap is zero in r²SCAN.", "No lower state came from starting with parallel or opposed spins."]}, "run_times": {"relaxation_and_ground_state": ["The learned potential PET-MAD, first guess at the structure, which DFT may not use (28 atoms): 21 s on 4 vCPUs (AMD EPYC).", "r²SCAN single point (28 atoms, 16 k-points, spin-polarised): 34 s on 4 vCPUs (AMD EPYC).", "r²SCAN single point, 13 runs: from 10 s (28 atoms, 60 k-points, light settings) to 57 s (56 atoms, 30 k-points, spin-polarised, light settings) on 16 vCPUs, summing to 5.3 min.", "r²SCAN relaxation (28 atoms, 72 k-points, 7 steps): 32 s on 16 vCPUs (Intel Xeon).", "r²SCAN single point with band energies (28 atoms, 90 k-points, bands at 102 k-points): 40 s on 16 vCPUs (AMD EPYC).", "Together these used 1.8 vCPU-hours."]}}